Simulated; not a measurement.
{"formula": "AcSbBr6", "space_group": "C2/m", "property": "relaxed structure and formation energy", "method": {"name": "r²SCAN+rVV10", "program": "dft", "known_error": "On layered crystals in our tests, it missed measured formation enthalpies by 0.08 eV per atom and volumes by 1.9% on average."}, "notes": ["The values with spin–orbit coupling rest on a further run, with no atom moved. All the others leave it out.", "The hull is built from a list of measured and predicted phases of these elements, in the same method. Most of those were relaxed by a learned potential and then loosely by DFT, which in a few left the potential's cell as it was.", "A label such as Br1 counts that element's sites, in the structure's order.", "The formation energy is relative to fcc Ac, rhombohedral Sb and solid Br₂.", "Our list of phases has no other structure of this formula, so none was compared.", "Actinium has no stable isotope, so this crystal is radioactive.", "The gap of a halide in r²SCAN+rVV10 is typically 25 to 35% too narrow, by our tests.", "With spin–orbit coupling a gap in r²SCAN+rVV10 is usually too narrow, so it needn't be nearer the real one than the gap without."], "values": {"formation_energy_eV_per_atom": -1.404, "energy_above_hull_meV_per_atom": 124, "cohesive_energy_eV_per_atom": 3.34, "band_gap_eV": 2.82, "gap_is_direct": false, "least_direct_gap_eV": 2.88, "density_g_per_cm3": 4.73, "volume_Å3_per_atom": 36.37, "magnetic_order": "none", "formation_energy_with_spin_orbit_eV_per_atom": -1.396, "band_gap_with_spin_orbit_eV": 2.67, "least_direct_gap_with_spin_orbit_eV": 2.68, "dimensions_of_bonding": 2, "is_polar": false, "nearest_neighbours_Å": {"Sb–Br": 2.79, "Ac–Br": 3.0}, "neighbours": {"Ac": "6 Br (2 at 3.00 and 4 at 3.05 Å) [AcBr₆ octahedron, angles 80 to 100°]", "Sb": "6 Br (2 at 2.79 and 4 at 2.81 Å) [SbBr₆ octahedron]", "Br1": "1 Sb at 2.79 Å and 1 Ac at 3.00 Å", "Br2": "1 Sb at 2.81 Å and 1 Ac at 3.05 Å"}, "lowest_mixture_of_other_formulas": [{"formula": "AcBr3", "space_group": "P6_3/m", "share_of_atoms": 0.5, "formation_energy_eV_per_atom": -2.394, "structure_is_from": "the Materials Project"}, {"formula": "SbBr3", "space_group": "Pnma", "share_of_atoms": 0.5, "formation_energy_eV_per_atom": -0.663, "structure_is_from": "the Materials Project"}], "energy_above_that_mixture_meV_per_atom": 124}, "structure": {"cell": {"a": 7.274, "b": 11.612, "c": 7.183, "beta": 106.4}, "sites": [["Ac", "2a", 0, 0, 0], ["Sb", "2d", 0, 0.5, 0.5], ["Br", "4i", 0.2423, 0, 0.7235], ["Br", "8j", 0.2209, 0.3303, 0.742]], "relaxed_in": "r²SCAN+rVV10", "before_relaxation": {"source": "a calculated one from the Alexandria database", "space_group": "C2/m", "cell": {"a": 7.328, "b": 13.158, "c": 7.296, "beta": 106.37}, "sites": [["Ac", "2a", 0, 0, 0], ["Sb", "2d", 0, 0.5, 0.5], ["Br", "4i", 0.2521, 0, 0.7351], ["Br", "8j", 0.2291, 0.35, 0.7365]]}}, "notes_on_the_results": {"notes": ["DFT reaches this structure both by itself and after a learned potential has taken the relaxation's first steps. No distortion of lower symmetry was looked for, except any that an order of spins or orbitals brings, so the crystal may be unstable against one.", "Through its 6 Br, Ac shares edges with 2 Sb, and corners with 2 Sb. Through its 6 Br, Sb shares edges with 2 Ac, and corners with 2 Ac.", "The strongest bonds, judged by their lengths, form layers, and the shortest contact between those is Br–Br at 3.84 Å.", "No moments survive from a start with parallel spins.", "The band gap is indirect, from the zone-boundary point k = (0, 0, 0.5) to a point near k = (0.33, 1, −0.17). The least direct gap lies at the zone-boundary point k = (0, 0, 0.5). Here k is in the reciprocal axes of the conventional cell."]}, "run_times": {"relaxation_and_ground_state": ["The learned potential PET-MAD, first guess at the structure, which DFT may not use (8 atoms): 11 s on 4 vCPUs (Intel Xeon).", "r²SCAN+rVV10 single point, 3 runs (8 atoms): from 19 s (3×3×3 k-mesh) to 89 s (30 k-points, spin-polarised) on 4 vCPUs (Intel Xeon), summing to 3.0 min.", "r²SCAN+rVV10 relaxation, 3 runs (8 atoms): from 80 s (3×3×3 k-mesh, 3 steps) to 3.4 min (36 k-points, 11 steps) on 4 vCPUs (Intel Xeon), summing to 7.0 min.", "r²SCAN+rVV10 relaxation (8 atoms, 150 k-points, 2 steps): 31 s on 16 vCPUs (Intel Xeon).", "r²SCAN+rVV10 single point with band energies (8 atoms, 30 k-points, bands at 79 k-points): 17 s on 16 vCPUs (Intel Xeon).", "r²SCAN+rVV10 single point with band energies (8 atoms, 30 k-points, bands at 33 k-points): 34 s on 4 vCPUs (Intel Xeon).", "r²SCAN+rVV10+SOC single point with band energies, 2 runs (8 atoms, 3×3×3 k-mesh): 39 s (bands at 12 k-points) and 5.1 min (with a search for the band edges over many further k-points) on 16 vCPUs (Intel Xeon).", "Together these used 2.5 vCPU-hours."]}}